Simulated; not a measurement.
{"formula": "ScTaS4", "space_group": "P2/m", "property": "phonon spectrum", "method": {"name": "harmonic phonons by finite displacements in r²SCAN+rVV10", "program": "Our DFT code for the forces and phonopy 4.13 for the interpolation, with our own scripts for the force constants and sums", "known_error": "In our tests of r²SCAN, 11 of 136 crystals with a measured structure had an imaginary mode, and in 7 crystals whose lowest mode was at 20i to 73i cm⁻¹, VASP's lay within 9 cm⁻¹ of it."}, "notes": ["The force constants are from frozen waves at 8 distinct wavevectors, on a superlattice that is at least 7 Å across.", "The LO–TO splitting is from Born charges and ε∞ found by perturbation theory in our DFT code with r²SCAN.", "The optical frequencies at Γ are without the shift of the longitudinal modes.", "The zone's boundary is listed only where a wave doubles the cell.", "The dispersion's lines are in the reciprocal axes of the conventional cell, and run from Γ up to the wave that doubles the primitive cell. A point with * is interpolated, which is least sure for the lowest branches, and can make a real mode imaginary. At ζ = 0 the longitudinal modes have their shift for that direction. On a superlattice under 10 Å across, a low mode with * can be off by half or more, as one was in our test of HfVGe.", "A negative frequency is an imaginary one.", "Wavevectors q are in the reciprocal axes of the conventional cell.", "The values leave out spin–orbit coupling."], "caution": "Some of these results are doubtful; see the notes after them.", "structure": {"cell": {"a": 6.214, "b": 3.538, "c": 5.781, "beta": 90.02}, "sites": [["Sc", "1a", 0, 0, 0], ["Ta", "1e", 0.5, 0.5, 0], ["S", "2m", 0.3451, 0, 0.2476], ["S", "2n", 0.1837, 0.5, 0.755]], "relaxed_in": "r²SCAN+rVV10", "starting_structure": "a calculated one from the Alexandria database"}, "values": {"has_imaginary_modes": true, "most_imaginary_frequency_cm-1": -115, "most_imaginary_at": "Γ", "highest_frequency_cm-1": 388, "optical_frequencies_at_gamma_cm-1": [-115, 82, 145, 160, 226, 234, 239, 259, 264, 278, 307, 316, 328, 356, 366], "highest_longitudinal_frequency_at_gamma_cm-1": 376, "frequencies_at_zone_boundary_cm-1": {"q = (0, 0, 1/2)": [-111, 29, 30, 52, 88, 147, 158, 222, 230, 240, 259, 263, 281, 307, 312, 330, 364, 370], "q = (1/2, 0, 0)": [-94, 48, 64, 90, 101, 121, 190, 236, 260, 261, 269, 274, 277, 289, 334, 342, 356, 388], "q = (1/2, 0, 1/2)": [-90, 59, 66, 97, 98, 121, 184, 235, 256, 259, 271, 274, 282, 305, 320, 336, 356, 368], "q = (1/2, 1/2, 0)": [-50, 85, 110, 129, 165, 183, 229, 231, 246, 247, 275, 284, 294, 295, 310, 337, 358, 367], "q = (1/2, 1/2, 1/2)": [-50, 82, 104, 128, 160, 178, 227, 233, 245, 248, 276, 288, 293, 294, 315, 331, 352, 370], "q = (0, 1/2, 1/2)": [-38, 97, 105, 150, 188, 204, 208, 239, 262, 269, 269, 286, 287, 307, 321, 325, 344, 367], "q = (0, 1/2, 0)": [-38, 95, 103, 153, 184, 206, 208, 246, 260, 267, 269, 289, 290, 301, 320, 325, 349, 366]}, "dispersion_cm-1": {"(ζ, 0, 0)": {"ζ = 0": [-115, 0, 0, 0, 88, 160, 184, 234, 239, 259, 264, 269, 307, 316, 326, 347, 366, 374], "ζ = 1/8*": [-112, 13, 24, 36, 86, 157, 184, 237, 238, 260, 264, 269, 305, 310, 328, 346, 364, 377], "ζ = 1/4*": [-105, 27, 49, 67, 83, 147, 186, 236, 246, 261, 266, 267, 299, 301, 331, 344, 360, 383], "ζ = 3/8*": [-97, 40, 70, 75, 93, 132, 189, 236, 256, 261, 268, 268, 286, 294, 333, 342, 358, 387], "ζ = 1/2": [-94, 48, 64, 90, 101, 121, 190, 236, 260, 261, 269, 274, 277, 289, 334, 342, 356, 388]}, "(0, ζ, 0)": {"ζ = 0": [0, 0, 0, 82, 109, 145, 215, 226, 234, 239, 264, 278, 307, 316, 321, 328, 356, 366], "ζ = 1/8*": [34, 44, 78, 79, 131, 149, 225, 228, 234, 244, 269, 275, 303, 312, 326, 331, 349, 361], "ζ = 1/4*": [41, 77, 81, 128, 159, 175, 225, 235, 251, 254, 270, 277, 289, 320, 321, 333, 343, 353], "ζ = 3/8*": [-15, 90, 97, 148, 173, 201, 220, 243, 254, 269, 270, 283, 284, 309, 322, 326, 347, 360], "ζ = 1/2": [-38, 95, 103, 153, 184, 206, 208, 246, 260, 267, 269, 289, 290, 301, 320, 325, 349, 366]}, "(0, 0, ζ)": {"ζ = 0": [-115, 0, 0, 0, 85, 145, 160, 227, 234, 239, 259, 264, 282, 307, 316, 333, 366, 368], "ζ = 1/8*": [-115, 11, 11, 21, 86, 146, 160, 226, 233, 239, 258, 264, 282, 307, 315, 333, 364, 370], "ζ = 1/4*": [-113, 21, 21, 38, 86, 146, 159, 224, 232, 239, 258, 264, 282, 307, 314, 332, 363, 371], "ζ = 3/8*": [-112, 27, 28, 48, 88, 147, 159, 223, 231, 240, 259, 264, 281, 307, 312, 331, 364, 371], "ζ = 1/2": [-111, 29, 30, 52, 88, 147, 158, 222, 230, 240, 259, 263, 281, 307, 312, 330, 364, 370]}}, "density_of_states": {"bin_width_cm-1": 20, "percent_of_modes": [0, 1, 4, 3, 7, 3, 2, 3, 4, 5, 3, 9, 7, 9, 10, 8, 7, 8, 4, 0], "percent_imaginary": 2.9}, "mean_frequency_cm-1": null, "zero_point_energy_meV_per_atom": null, "vibrational_entropy_J_per_K_mol_atoms": null, "isochoric_heat_capacity_J_per_K_mol_atoms": null}, "ground_state": {"method": "r²SCAN+rVV10", "program": "our DFT code", "energy_above_hull_meV_per_atom": 18, "magnetic_order": "none"}, "notes_on_the_results": {"notes": ["There are imaginary modes at 8 of the 8 wavevectors that were calculated. The lowest calculated mode is 115i cm⁻¹ at Γ. It has 50% of its kinetic energy on S and 44% on Ta, and moves the atoms mostly along b. S moves furthest. So the crystal would distort at 0 K, unless zero-point motion prevents it. Heat can make such a structure stable, which harmonic phonons can't show.", "The sums over the modes don't count as values, since they need every mode to be real. With every imaginary mode, which is 2.9% of all, taken as a real one of the same size, the sums over the zone give a mean frequency of 226 cm⁻¹, a zero-point energy of 42.1 meV per atom, and at 298 K an entropy of 28.0 and a heat capacity of 22.3 J/(K·mol of atoms).", "The remaining notes are on the crystal's structure and ground state.", "In r²SCAN+rVV10, a gap as narrow as this crystal's is often half the real one, or less."]}, "run_times": {"this_property": ["Our DFT code, r²SCAN+rVV10 single point (6 atoms, 384 k-points): 15 s on 4 vCPUs (AMD EPYC).", "Our DFT code, r²SCAN+rVV10 single point, 58 runs: from 10 s (6 atoms, 384 k-points) to 27 s (12 atoms, 192 k-points) on 16 vCPUs (AMD EPYC), summing to 18 min.", "Our DFT code, r²SCAN DFPT permittivity and Born charges with their ground state (6 atoms, 288 k-points, 1,728-point k-mesh for the density and further k-points of its own for the field's response): 47 s on 16 vCPUs (AMD EPYC).", "phonopy, phonon spectrum and thermal properties from given force constants (6 atoms): 2 s on 4 vCPUs (AMD EPYC).", "phonopy, phonon density of states from given force constants (6 atoms): 1 s on 4 vCPUs (AMD EPYC).", "phonopy, phonon dispersion from given force constants (6 atoms): 1 s on 4 vCPUs (AMD EPYC).", "Together these used 5.1 vCPU-hours."]}}